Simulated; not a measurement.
{"formula": "MgHfN2", "space_group": "I4_1/amd", "property": "large polarons", "method": {"name": "r²SCAN, by Fröhlich's model and Feynman's solution of it, from the band masses, the Born charges and the vibrations at Γ", "program": "dft", "known_error": "In our tests on six simple semiconductors and halides, the electrons' coupling lay within 20% of the value that follows from measurements in five (listed by Devreese, arXiv:cond-mat/0004497) and was half of it in CuCl (whose measured phonon we took from memory), and holes, edges of d or f bands and compounds of Pb, Bi or Po weren't tested."}, "notes": ["Spin–orbit coupling is left out. Where the edge is made of the p, d or f levels of Hf, it can change a mass severalfold, and the other values change with the mass.", "Masses are in electron masses, at the polar phonons' energy from each band edge, and α is the Fröhlich coupling. The model leaves out short-range forces, which can trap a carrier whatever its α.", "The remaining notes are on the crystal's structure and ground state.", "The gap in r²SCAN is typically 20 to 30% too narrow, by our tests."], "caution": "Some of these results are doubtful; see the notes after them.", "values": {"electron_frohlich_coupling": 0.828, "electron_polaron_binding_meV": 68, "electron_polaron_mass_m_e": 0.33, "hole_frohlich_coupling": 1.12, "hole_polaron_binding_meV": 92, "hole_polaron_mass_m_e": 0.83, "mean_longitudinal_polar_phonon_meV": 81}, "structure": {"origin_choice": 2, "cell": {"a": 4.418, "c": 9.143}, "sites": [["Mg", "4a", 0, 0.75, 0.125], ["Hf", "4b", 0, 0.25, 0.375], ["N", "8e", 0, 0.25, 0.1353]], "relaxed_in": "r²SCAN", "starting_structure": "a calculated one from the Open Quantum Materials Database"}, "ground_state": {"method": "r²SCAN", "program": "dft", "energy_above_hull_meV_per_atom": 0, "magnetic_order": "none"}, "notes_on_the_results": {"notes": ["ε∞ is 7.44 and ε₀ is 43.0, and 1/ε∞ − 1/ε₀, as a mean over directions, is 0.111. The longitudinal polar modes that screen most lie between 65 and 90 meV.", "Electrons, at Γ: the conductivity mass is 0.28, and α uses ⟨√m⟩² = 0.32. Summed over the polar modes, α is 0.83, and with a mean phonon of 81 meV the length √(ħ/2mω) is 12.1 Å. The polaron is bound by 67.5 meV, and its mass is 0.33. With the band's anisotropy, the coupling is taken to add to the polaron's mass as α = 0.98 would in a round band. By direction and band, the masses run from about 0.20 to 1.2 or more, so one mass stands for them only roughly.", "Holes, at Γ: the conductivity mass is 0.67, and α uses ⟨√m⟩² = 0.60, over 3 bands. Summed over the polar modes, α is 1.12, and with a mean phonon of 81 meV the length √(ħ/2mω) is 8.9 Å. The polaron is bound by 92.0 meV, and its mass is 0.83. By direction and band, the masses run from about 0.20 to 1.2 or more, so one mass stands for them only roughly.", "With so narrow a calculated gap, ε∞ and a light band's mass can be far off, and the polarons' values with them."]}, "run_times": {"this_property": ["r²SCAN DFPT Γ-point phonons, permittivity and Born charges with their ground state (8 atoms, 245 k-points, 480-point k-mesh for the field's response in a reduced basis): 2.2 min on 16 vCPUs (AMD EPYC).", "r²SCAN single point with band energies (8 atoms, 5×5×5 k-mesh, bands at 49 k-points): 7 s on 4 vCPUs (AMD EPYC).", "Together these used 35 vCPU-minutes."]}}